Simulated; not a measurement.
{"formula": "Mn3Ta2O8", "space_group": "I4_1/a", "property": "altermagnetism and spin splitting", "method": {"name": "r²SCAN+U (U = 1.7 eV on Mn)", "program": "dft", "known_error": "Its classing of a given order agreed with a second analysis for all 137 antiferromagnets in our tests, so it is as sure as the calculated order and structure."}, "notes": ["The values leave out spin–orbit coupling.", "The remaining notes are on the crystal's structure and ground state.", "A real form can lie above another if it is made at high pressure or temperature. DFT can also misrank two forms, as r²SCAN puts rutile above anatase, and hcp Co above bcc.", "In our tests on oxides of divalent Mn or Ni, the gap in r²SCAN with a U was mostly too narrow, by up to 1.8 eV.", "r²SCAN+U can choose the wrong magnetic order, or give one to a crystal that really has none."], "caution": "The crystal's structure or ground state is in some doubt; see the notes after the results.", "values": {"is_altermagnet": false, "largest_spin_moment_within_a_sphere_μB": 4.3, "best_other_order_less_best_altermagnet_meV_per_magnetic_atom": -0.9}, "structure": {"origin_choice": 2, "cell": {"a": 11.274, "c": 9.83}, "sites": [["Mn", "4a", 0, 0.25, 0.125], ["Mn", "4b", 0, 0.25, 0.625], ["Mn", "16f", 0.1156, 0.0443, 0.4065], ["Ta", "16f", 0.0762, 0.0549, 0.8705], ["O", "16f", 0.0374, 0.3968, 0.0194], ["O", "16f", 0.0504, 0.3785, 0.466], ["O", "16f", 0.062, 0.4472, 0.7534], ["O", "16f", 0.1777, 0.4609, 0.2454]], "relaxed_in": "r²SCAN+U (U = 1.7 eV on Mn)", "starting_structure": "a measured one from the Crystallography Open Database"}, "ground_state": {"method": "r²SCAN+U", "program": "dft", "energy_above_hull_meV_per_atom": 24, "magnetic_order": "antiferromagnetic"}, "notes_on_the_results": {"notes": ["In the calculated order, spins are opposed in all of the Mn3–Mn3 pairs at 3.34 Å and in all of the Mn2–Mn3 pairs at 3.42 Å. An element's sites are numbered as they come in the structure. The real crystal's pattern can be another.", "It isn't an altermagnet, since an inversion takes one spin's atoms to the other's, which makes the two spins' bands the same at every k-point. Of the orders that were searched, the best altermagnet lies 0.9 meV per Mn higher. That compares the best order of each sort on the structure and k-points of the search's rougher runs, and so leaves out what each gains by relaxing.", "The remaining notes are on the crystal's structure and ground state.", "Another structure of this formula, one built by analogy with a form of Zn₂MnTa₂O₈, in space group C2/c, lies 19 meV per atom below the crystal."]}}